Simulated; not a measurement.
{"formula": "HfV4S8", "space_group": "P6_3/mmc", "property": "band gap", "method": {"name": "HSE06, without phonons or spin–orbit coupling, but for the values that name the coupling", "program": "dft", "known_error": "In our tests on 44 magnetic insulators of 3d metals, HSE06 missed the measured gap, mostly an edge of absorption, by 0.7 eV on average, and was usually too wide."}, "notes": ["Whether the gap is direct is judged in the zone of the magnetic cell, which is twice as large as the crystal's primitive cell and folds its bands.", "HSE06 can open a false gap in a magnetic chalcogenide, pnictide or intermetallic compound of V, Cr, Fe, Co or Ni that is really a metal, or make a real gap far too wide: in one of our tests three times the measured one.", "That is with the moments along c, and is only an estimate, since a magnet's band edges may be other states in the two methods.", "The remaining notes are on the crystal's structure and ground state.", "A non-collinear magnetic order, of which none was calculated, may be lower.", "r²SCAN can choose the wrong magnetic order, or give one to a crystal that really has none."], "caution": "The crystal's structure or ground state is in some doubt; see the notes after the results.", "values": {"band_gap_eV": 1.2, "gap_type": "indirect, but nearly direct", "least_direct_gap_eV": 1.21, "band_gap_with_spin_orbit_eV": 1.19}, "structure": {"cell": {"a": 6.519, "c": 12.458}, "sites": [["Hf", "2a", 0, 0, 0], ["V", "2b", 0, 0, 0.25], ["V", "6h", 0.4916, 0.9832, 0.25], ["S", "4f", "1/3", "2/3", 0.1297], ["S", "12k", 0.1683, 0.3366, 0.6328]], "relaxed_in": "r²SCAN", "starting_structure": "a guess, made by putting other elements into a known structure and scaling its cell"}, "ground_state": {"method": "r²SCAN", "program": "dft", "energy_above_hull_meV_per_atom": 113, "band_gap_eV": 0.38, "band_gap_with_spin_orbit_eV": 0.37, "magnetic_order": "antiferromagnetic"}, "notes_on_the_results": {"notes": ["The gap with spin–orbit coupling is HSE06's, less the 0.01 eV that the coupling takes from the gap in r²SCAN on this structure.", "The remaining notes are on the crystal's structure and ground state.", "In its magnetic order, a distortion shifts atoms by up to 0.01 Å, which is averaged out in the structure that is given."]}, "run_times": {"this_property": ["HSE06 single point with band energies (52 atoms, 4 k-points, bands at 7 k-points, spin-polarised): 2.6 min on 32 vCPUs (AMD EPYC)."]}}